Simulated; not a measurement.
{"formula": "Y2Mg2Co", "space_group": "C2/c", "property": "Bader charges", "method": {"name": "r²SCAN, with Bader's analysis of the density", "program": "our DFT code", "known_error": "In our tests on over 100 crystals, our DFT code's and VASP's mean charges of an element differed by 0.01 e in the median, and by about 0.3 e at most, in perchlorates, where our DFT code's match a calculation with all the electrons."}, "notes": ["A Bader charge is not an oxidation state: in a salt it's usually smaller, and in an alloy it also counts how the atoms share the space.", "Our own script averages the atoms' charges, and gives any maximum of the density on a bond between two like atoms of a non-metal or metalloid to those atoms.", "Electrons between the atoms, as in an electride, count as an atom's unless the density has a maximum there.", "The remaining notes are on the crystal's structure and ground state.", "r²SCAN puts the magnetic metals Cr, Fe and Co too low in energy beside many of their compounds, so one that has been made can seem unstable, most of all where that element is among its competing phases.", "r²SCAN can give a metal moments that are too large, or that the real one lacks, and can choose the wrong order."], "structure": {"cell": {"a": 7.901, "b": 12.982, "c": 5.942, "beta": 127.43}, "sites": [["Y", "8f", 0.1827, 0.1621, 0.1635], ["Mg", "8f", 0.1804, 0.4253, 0.2302], ["Co", "4e", 0, 0.0013, 0.25]], "relaxed_in": "r²SCAN", "starting_structure": "a calculated one from the Alexandria database"}, "values": {"mean_charges_e": {"Y": 1.04, "Mg": 0.44, "Co": -2.96}, "mean_basin_volumes_Å3": {"Y": 23.7, "Mg": 18.7, "Co": 36.1}}, "ground_state": {"method": "r²SCAN", "program": "our DFT code", "energy_above_hull_meV_per_atom": 111, "magnetic_order": "antiferromagnetic"}, "run_times": {"this_property": ["Our DFT code, r²SCAN single point with Bader charges (10 atoms, 441 k-points, spin-polarised): 4.0 min on 16 vCPUs (Intel Xeon)."]}}